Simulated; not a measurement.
{"formula": "Ca4NiO6", "space_group": "R-3c", "property": "band gap", "method": {"name": "HSE06, without phonons or spin–orbit coupling, but for the values that name the coupling", "program": "dft", "known_error": "In our tests on eight compounds of Cr, Fe, Co or Ni without moments, HSE06's gap was always wider than the measured one, by 0.5 to 2.3 eV, about as much as it lay above plain r²SCAN's."}, "notes": ["If this gap lies between the filled and the empty d levels of Ni, HSE06 may overstate it, since in pyrite it sets such levels over 1 eV farther apart than GW does (Zhang and Jiang, 2021, Front. Chem. 9, 747972)."], "values": {"band_gap_eV": 3.03, "gap_type": "direct", "valence_top_at": "Γ", "conduction_bottom_at": "Γ", "least_direct_gap_eV": 3.03, "band_gap_with_spin_orbit_eV": 3.03}, "structure": {"cell": {"a": 9.093, "c": 11.076}, "sites": [["Ca", "6a", 0, 0, 0.25], ["Ca", "18e", 0.3714, 0, 0.25], ["Ni", "6b", 0, 0, 0], ["O", "36f", 0.0296, 0.1847, 0.4005]], "relaxed_in": "r²SCAN+U (U = 2.4 eV on Ni)", "starting_structure": "a guess, made by putting other elements into another crystal's structure, and relaxing or resizing it with learned potentials"}, "ground_state": {"method": "r²SCAN+U", "program": "dft", "energy_above_hull_meV_per_atom": 4, "band_gap_eV": 1.87, "magnetic_order": "none"}, "notes_on_the_results": {"notes": ["Spin–orbit coupling doesn't change the gap in r²SCAN on this structure, and so is taken not to change HSE06's."]}, "run_times": {"this_property": ["HSE06 single point (22 atoms, 32 k-points): 36 s on 16 vCPUs (AMD EPYC).", "r²SCAN single point, 2 runs (22 atoms): 7 s (32 k-points) and 12 s (128 k-points) on 4 vCPUs (AMD EPYC).", "r²SCAN single point with band energies, 2 runs (22 atoms, 32 k-points): 13 s (bands at 10 k-points) and 19 s (bands at 35 k-points) on 4 vCPUs (AMD EPYC).", "r²SCAN+SOC single point with band energies (22 atoms, 32 k-points, with a search for the band edges): 2.0 min on 16 vCPUs (AMD EPYC).", "Together these used 46 vCPU-minutes.", "Of these, the runs added for a hybrid functional used 9.6 vCPU-minutes.", "Of these, the runs added for a study of the band edges with spin–orbit coupling used 36 vCPU-minutes."]}}